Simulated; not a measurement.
{"material": "Au₃In", "family": "compounds of solder joints and wire bonds", "design": {"compound": "Au3In", "pad": "Au", "solder": "In"}, "formula": "Au3In", "started_from": "a measured structure of the plain compound (Zeitschrift für Metallkunde 50, 442, 1959; Crystallography Open Database 1510500)", "space_group_of_that_start": "Pmmn", "method": "r²SCAN, at 0 K, with the cell and atoms relaxed and without spin–orbit coupling", "check_against_measurements": {"summary": "For plain compounds the change of volume passed its check against diffraction, where differences between two missed by 1.6 percentage points (root mean square, 106 crystals), or 2.1 for those of Fe and Co (19). Differences in the heat missed calorimetry's by 11 kJ for each mole of atoms on 44 crystals, and by 9 on 8 of Fe and Co. Young's modulus was compared with measurements on 15, one of them calculated in another structure, while Fe₃Al, tried later, gave no value. The energy above rivals is unchecked.", "properties": {"change of volume": {"bar": "met", "least_change_taken_as_resolved": "2.2 percentage points"}, "heat of reaction": {"bar": "missed, with an error in a change of 11 kJ for each mole of atoms, against a bar of 8 and 27 for predicting no change", "least_change_taken_as_resolved": "11.1 kJ/mol of atoms"}, "Young's modulus": {"bar": "missed, with an error in a ratio of a factor of 1.33, against a bar of 1.22 and 1.58 for predicting no change", "least_change_taken_as_resolved": "34%"}}}, "warnings": "The compound is in the lowest of the ordered structures that were tried, which isn't always the one that is known, and it may form only when hot or under pressure. Most measured compounds of Cu, Ni, Fe and Co give out more heat than is calculated, so a positive heat needn't mean that one doesn't form. The rivals are the elements and a list of binary compounds, calculated in the same way, with no solid solutions or ternary compounds. Phonons aren't tested.", "volume_change_on_forming_from_the_solid_elements_percent": -6.77, "heat_of_formation_kJ_per_mole_of_atoms": -13.58, "energy_above_its_rivals_kJ_per_mole_of_atoms": 0.15, "rivals_lowest_mixture_by_shares_of_the_atoms": {"Au10In3": 0.722, "Au7In3": 0.278}, "largest_move_of_an_atom_on_relaxing_angstrom": 0.05, "largest_strain_of_the_cells_shape_percent": 1.2, "passes_the_test_of_stability": true, "test_of_stability": "On relaxing, no atom moves by over 0.6 Å and the cell's shape strains by at most 12%. The crystal also lies at most 5 kJ for each mole of atoms above its rivals, or, if the compound without additives already lies above its own rivals, at most 5 kJ more than that.", "volume_cubic_angstrom_per_atom": 18.387, "density_g_per_cm3": 15.934, "structure_before_relaxing": {"cell_angstrom": [[4.746, 0.0, 0.0], [0.0, 5.864, 0.0], [0.0, 0.0, 5.168]], "symbols": ["Au", "Au", "Au", "Au", "Au", "Au", "In", "In"], "fractional_positions": [[0.0, 0.0, 0.17], [0.5, 0.5, 0.83], [0.0, 0.75, 0.667], [0.5, 0.75, 0.333], [0.0, 0.25, 0.667], [0.5, 0.25, 0.333], [0.0, 0.5, 0.17], [0.5, 0.0, 0.83]]}, "structure_after_relaxing": {"cell_angstrom": [[4.7234, 0.0, 0.0], [0.0, 5.9802, 0.0], [0.0, 0.0, 5.2075]], "symbols": ["Au", "Au", "Au", "Au", "Au", "Au", "In", "In"], "fractional_positions": [[0.0, 0.0, 0.16079], [0.5, 0.5, 0.83921], [-0.0, 0.7516, 0.66476], [0.5, 0.7484, 0.33524], [0.0, 0.2484, 0.66476], [0.5, 0.2516, 0.33524], [0.0, 0.5, 0.16955], [0.5, 0.0, 0.83045]]}, "hill_moduli_GPa": {"young": 60.3, "bulk": 126.5, "shear": 21.2}, "elastic_constants_in_the_relaxed_structures_axes_GPa": [[177.5, 123.2, 117.2, 0.0, 0.0, 0.0], [123.2, 131.9, 112.5, 0.0, 0.0, 0.0], [117.2, 112.5, 144.2, 0.0, 0.0, 0.0], [0.0, 0.0, 0.0, 22.2, 0.0, 0.0], [0.0, 0.0, 0.0, 0.0, 28.8, 0.0], [0.0, 0.0, 0.0, 0.0, 0.0, 27.8]], "elasticity": "Voigt order xx, yy, zz, yz, xz, xy, with engineering shears, from stresses under strains of about 1% with the atoms relaxed. The moduli are Hill's means for random grains.", "run_times": ["r²SCAN relaxation of the cell, 2 runs (8 atoms): 121 to 406 s each on 16 vCPUs (Intel Xeon).", "r²SCAN relaxation in a strained cell, 9 runs (8 atoms): 48 to 228 s each on 16 vCPUs (AMD EPYC, Intel Xeon).", "r²SCAN bands in the DFT code (8 atoms): 23 s on 16 vCPUs (AMD EPYC)."]}